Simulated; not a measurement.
{"film": "Ni", "face": "Ni(111)", "precursor": "Ni(Me-amd)2", "co_reactants": ["NH3", "H2"], "abbreviations": {"HMe-amd": "N,N'-dimethylacetamidine, C4H10N2", "Me-amd": "N,N'-dimethylacetamidinate, C4H9N2"}, "about": "A calculated cycle of thermal atomic layer deposition (ALD), in growth on one face of the film itself, so it says nothing of nucleation on another material. Its values are calculated, and use a measurement only where they say so. The precursor and the process may never have been tried, and volatility wasn't calculated. * marks an adsorbed species, (g) a gas and (s) a solid. Formulas show which atoms are joined, and no multiple bonds.", "caveat": "In rev-vdW-DF2's tests of this slab with Cl, CO and an adatom, a finer k-mesh than the energies' moved an energy of adsorption by up to 0.01 eV (0.8%), a wider cell (where the site was the same) by 0.007 eV (0.4%), and more held layers by 0.01 eV (0.6%), where the percentages are of those energies' mean size. r²SCAN+rVV10 makes the clean slab a stronger magnet than rev-vdW-DF2 does (0.81 μB an atom against 0.65), and can stand apart on it: counted from CH₄ and H₂, it puts a C atom 0.48 eV higher, against at most 0.13 on the pure metals without spin.", "series": ["Thermal ALD on Ni(111) with NH3 and then H2, in which the metal's precursor changes", "Thermal ALD on Ni(111) from Ni(Me-amd)2, in which the co-reactant changes", "Thermal ALD from Ni(Me-amd)2 and NH3 and then H2, in which the film or its face changes"], "conditions": "Ni(Me-amd)2 at 10 Pa for 2 s, then NH3 at 100 Pa for 10 s, then H2 at 100 Pa for 10 s, each followed by 5 s in vacuum.", "method": {"slab": "The slab was cut from the crystal at rev-vdW-DF2's lattice (a = 3.497 Å), and is 6.1 Å thick, with its lowest 50% of atoms held. It's a magnet in rev-vdW-DF2, with up to 0.7 μB on an atom, and the learned potentials that proposed its structures take no spin.", "dft": "Plane-wave PAW DFT in our DFT code. Each adsorbed fragment and each step was calculated alone on a slab about 11 to 14 Å wide. Learned potentials proposed poses and paths, and rev-vdW-DF2 gave the structures and the adsorbates' harmonic vibrations. r²SCAN+rVV10, optB88-vdW and RPBE are single points on those. optB88-vdW is close kin to rev-vdW-DF2, so their agreement shows little. RPBE has no dispersion, and can leave a molecule unbound on those structures, which acts as a false barrier to its landing, so its kinetics means little for bulky precursors.", "network": "The steps were listed by rule: the loss of each ligand, the scissions of small fragments, chosen transfers of H and of ligands, and the ways to volatile products. A step outside that list may be faster. A metal complex or silane that any of our cycles doses is taken only in the pose in which it lands, even where a step makes it on the face. Some have a form that is lower by 0.2 to about 2 eV, so such a step can be far too slow. A larger ligand breaks down only by the one or two routes that a rough search with the learned potential PET-MAD found easiest, and takes H in one order. That choice matters: for one Ru precursor, adding other cycles' carbon fragments cut the growth 7 to 600 times, and the precursor's own deposition thousands of times.", "rates": "Harmonic transition-state theory, on the adsorbates' own modes less a saddle's lowest, with those under 50 cm⁻¹ raised to that, and ideal gases with their full entropy. There's no tunnelling, and equivalent paths count once. Diffusion and a molecule's landing in its adsorbed state are assumed to have no barrier. An atom joins or leaves a solid, with no barrier, as a bare adatom. On a flat face a lone one usually lies well above the solid, so the last ligand may leave more easily at a real step or island. A metal atom can also do so with one of the face's O, as at a kink, and in a further run with one halogen. Either can give etching, which may or may not be real. Where DFT's layers of a compound film's own elements, or of Al or Zn, gather into islands, atoms also pass straight between those and the solids, which can speed etching as well as growth, though a step's values are a lone adatom's. Other atoms first have to leave theirs.", "simulation": "Our own mean-field rate equations, with 15 sites a nm² and nothing fitted to measurements, ran from the clean face for up to 100 cycles. Residues can go on building up for thousands, so even a growth that isn't marked as still changing may later fall, or stop. By-products never return, one with a metal, Si or B but no C or H leaves no faster than its vapour pressure in that functional allows (where it isn't also a reactant, and the calculated solids and 100 Pa of O2 can make it up; RPBE's is often many powers of ten above the others', and can give false etching), and the face keeps its structure. In a cycle, residues stay on top and block the face, and a solid that their chemical potentials favour is only noted. The precursor was also run by itself, on the steps that all its cycles on this face share, and once more with its metal's carbides, nitrides, oxides and phosphides free to grow and one atomic layer of the film within reach. Any carbon of its own can also become graphite, with no barrier, in a third such run, and in no other. In those three its own O, and its N except on a nitride, are crowded as its other fragments are. No other solid has a surface of its own, so the model can miss the growth of an oxide that ends a real window. The cycles ended sooner only where they repeated exactly, or were very slow to integrate. Any others are marked as still changing if their deposit varied by over 5% plus 0.005 atoms a nm² in the last 30, unless they swing. A swing's mean can depend on the time steps. Bare foreign adatoms that are under 1e-20 a site name no solid, unless the face also holds islands of them, or bare carbon chains.", "crowding": "A fragment's binding weakens as in DFT's layers of it, or of one with the same two or more atoms other than H, and steeply beyond the densest, which a small cell can make too sharp for a large ligand. Any other, and NH3, is raised by the layer's spreading pressure times its van der Waals footprint, and if it's volatile by at most its binding. Any attraction in DFT's layers is left out, unless single atoms gather into islands. A gas with a calculated vapour pressure counts as volatile above 1e-4 Pa, a sharp switch that can itself start or stop the growth. Only this cycle's own layers lend their curves, so another cycle on this face may crowd the same fragment differently. A molecule that may lie on top of the layer takes almost no room, so one that evaporates slowly can pile up past a layer. A metal complex's saddle is raised as its reactants are, and any other by the mean of its two sides. There are no hydrogen bonds between unlike species, so NH3 and H2O are hindered too much. In 5678 of our rev-vdW-DF2 calculations of a fragment or a saddle in a layer of another, made after this rule was chosen, the mean rise was 0.52 eV, and 0.80 eV by this rule, whose mean error was 0.50 eV (77% of the rises' mean size). 40% of those layers were of O, CO, Cl or F, and 75% on pure metals. A full layer can jam, since a step's products need their whole size in it, which can give a false lack of growth. Growth can be very sensitive to those sizes: making one residue 7% smaller cut one cycle's a hundredfold, and giving fragments that differ only in H their own sizes, in place of one, moved some onsets by over 200 K, in several functionals alike. The model also assumes that H crowds only H, that bare metal atoms crowd only each other, that a co-reactant's own O, N, halogen, Si, B, Al or Zn species crowd only each other (but for O beside a halide or oxide precursor), and that all the rest crowd each other. In DFT's layers those groups do crowd each other. The assumption stands in for a real layer's defects and for reactions on top of it, so the groups' amounts can add up to more than a real face holds. One further run has a single group. Where a layer was calculated in two cells, and its lone fragment binds more strongly in the wider one than in the narrower, that gain is left out, as is any smaller repulsion."}, "checks_against_measurements": ["This model missed our pass mark against published processes (70% of each outcome right, and temperatures within 50 K, better than guessing their median and 75% in order). So did an earlier version, whose cases guided its changes. It ran at its own doses, on flat faces, and is fitted to no case, but wasn't built blind to any. Growth counted, self-limited or not, at any temperature that the paper tried, unless one foreign solid stayed favoured. The figures are rev-vdW-DF2's. Its new cases are too few for a pass. Of 6 processes that grew the metal, it grew it in 3, but all of those are just old cases with one more dose. In 6 that grew an oxide or a nitride, it grew no metal, but nothing else either. For 7 precursors, its temperatures of decomposition were a mean 219 K from the published ones (42% of the absolute temperature; +162 K with its sign), or 120 K (23%; +40 K) if their carbon can become graphite, against 85 K for guessing their median. Many of the published ones are only upper bounds, and one is disputed. On the old cases, which are no test of the changes, it grew the metal in 19 of the 24 that did (RPBE in 4, and rev-vdW-DF2 in 2 if every adsorbate crowds every other), and wrongly in 3 of the 11 that didn't. It was off by 78 K (16%; +58 K) in 18 lowest reported temperatures of growth, against 47 K for guessing, and by 267 K (50%; +255 K) in 8 of decomposition, or 126 K (24%; +37 K) with graphite, against 86 K. Temperatures outside 50 to 650 °C count as those ends, and without graphite 9 of the 15 precursors didn't decompose below 650 °C. Most of the processes that grew the metal burn the ligands of Ru, Rh or Ir, and none confirms the model's growth from a chloride, or of a silicide or an aluminide.", "The model also missed our pass mark on published processes for Co, Cu, Ni, Pt, W and four nitrides, with no silicide or aluminide among them. They were listed beforehand, but the model was then changed after runs on closely related cycles, and a few weren't calculated. In rev-vdW-DF2 it grew the metal in 13 of 15 that did (7 if every adsorbate crowds every other, and 4 in RPBE), though two of those were only a Cu precursor's own decomposition. The count stayed at 13 until more of nitrogen's steps were added, which made it 14, but that came after these results had been seen, so the gain is no test. It grew the metal in just 2 of 12 more that had been set aside as poorer tests. It grew a conducting nitride in 2 of 10 that did, and only from 450 °C. Of 28 that gave an oxide, another nitride or nothing, it wrongly grew the conductor in 11 (4 with that crowding), and nothing in 14. With O₂ or O₃ as the only co-reactant, all 12 processes of Co, Cu, Ni and W really gave oxides, but it gave the metal in 7. It was off by a mean 122 K (23% of the absolute temperature; +89 K with its sign) in 11 lowest reported temperatures of growth, most of all on the nitrides, against 79 K for guessing their median. In 11 temperatures of decomposition, many only bounds and none on Cu or Ni, it was off by 264 K (51%; +264 K), or 135 K (26%; +84 K) with graphite, against 66 K. Those figures count as 650 °C the 2 that didn't grow below that, and the 7 that didn't decompose (1 with graphite).", "Against the tabulated enthalpies of 26 whole reactions of 12 precursors (halides, carbonyls and RuO₄), for each molecule of precursor, the mean absolute error was 1.57 eV (47% of the mean size) in rev-vdW-DF2, 1.59 (47%) in r²SCAN+rVV10, 1.94 (57%) in optB88-vdW and 1.76 (52%) in RPBE. Every one was too far uphill in every method, so the methods' spread doesn't show this error. VASP repeated three of them in all but RPBE, and was a further 0.05 to 0.36 eV uphill (2% to 13% of the error). In rev-vdW-DF2, 93 differences between them of over 0.3 eV (5.1 on average) were 15% off, and 95% had the right sign. So rev-vdW-DF2 missed our pass mark (0.5 eV and 15%). For 3 that burn two precursors' ligands, the mean absolute error was 5.53 eV (8.9% of the mean size) in rev-vdW-DF2, 4.46 (7.1%) in r²SCAN+rVV10, 5.67 (9.1%) in optB88-vdW and 4.88 (7.8%) in RPBE. So rev-vdW-DF2 missed our pass mark (the same).", "Against 15 barriers of small molecules on Ru, Rh, Ir and NiAl, derived from measurements (three are those of functionals that match molecular beams, one of them RPBE), the mean absolute error was 0.41 eV (46% of the mean size) in rev-vdW-DF2, 0.50 (55%) in r²SCAN+rVV10, 0.35 (39%) in optB88-vdW and 0.16 (18%) in RPBE. On average rev-vdW-DF2 put the 7 from the gas 0.56 eV (77%) too low, the 5 splittings on the surface 0.29 eV (31%) too low and the 3 recombinations 0.28 eV (22%) too high. In rev-vdW-DF2, 29 differences between them of over 0.2 eV (0.87 on average) were 58% off, and 86% had the right sign. So rev-vdW-DF2 missed our pass mark (0.2 eV and 25%, with differences under 50% off and 85% right in sign). RPBE met it. Trends between faces are barely tested. No measured case had a halogen, a precursor or a large ligand, or was on Mo or a silicide.", "Against 9 binding energies of H, O and small molecules on Ru, Rh and Ir, derived from measurements, the mean absolute error was 0.33 eV (29% of the mean size) in rev-vdW-DF2, 0.49 (43%) in r²SCAN+rVV10, 0.33 (29%) in optB88-vdW and 0.29 (25%) in RPBE. In rev-vdW-DF2, all of them were too strong. RPBE's error is mostly that of NH₃ and two alkanes, which it binds too weakly or not at all. In rev-vdW-DF2, 7 differences between them of over 0.2 eV (0.61 on average) were 25% off, and 100% had the right sign. So rev-vdW-DF2 missed our pass mark (0.2 eV and 25%, with differences under 50% off and 85% right in sign). Trends between faces are barely tested. No measured case had a halogen, a precursor or a large ligand, or was on Mo or a compound."], "this_network": {"fragments": 68, "steps": {"with a saddle": 108}, "layers": 12}, "how_steps_are_given": "Each functional's list is the reaction energy and the barrier (electronic, in eV), and log10 of the rate constant per second at 200, 300 and 400 °C. All are for the bare face, and count from reactants that lie apart, so crowding changes them. A rate is the constant times each reactant's coverage, and a landing's is for one site at its dose's pressure. The bonds and the prefactor are rev-vdW-DF2's, and the prefactor goes with the electronic barrier at 300 °C. The lists of fastest steps rank only scissions, chosen transfers and desorption, and not additions or most other reverse steps, which may be faster.", "cycle": {"simulation": "rev-vdW-DF2's at 350 °C", "outcome": "self-limited growth", "its last cycle's balance for each Ni atom, to two figures, without traces but with side reactions, which an endless supply of gas can make huge": "Ni(Me-amd)2(g) + 56 NH3(g) → Ni(s) + 8 HCN(g) + 88 H2(g) + 26 N2(g)", "route": "One closed route along that cycle's net flows, for one unit of Ni. Others run beside it, so its net reaction needn't be the balance. On balance this route takes up no H2.", "net": {"reaction": "Ni(Me-amd)2(g) + 4 NH3(g) → Ni(s) + 8 HCN(g) + 11 H2(g)", "electronic energy, and free energy at 200, 300 and 400 °C with each gas at 1 bar, in eV": {"rev-vdW-DF2": [15.25, 3.47, 1.58, -0.32], "r²SCAN+rVV10": [16.99, 5.21, 3.33, 1.42], "optB88-vdW": [14.57, 2.78, 0.9, -1.0], "RPBE": [13.51, 1.73, -0.15, -2.06]}, "agreement": "The functionals disagree on the sign at 300 °C, where they differ by up to 3.48 eV, or 234% of its mean size.", "by_other_methods": {"about": "Enthalpy at 298 K, partly from measurement. The gases and the solid's free atoms are in each method, in Gaussians, with rev-vdW-DF2's vibrations. The atoms condense by their elements' measured enthalpies of sublimation (CRC Handbook, 2000), and a compound forms from its elements in rev-vdW-DF2. It has no spin–orbit coupling, whose lowering of a heavy atom would put deposition further downhill. No rate or simulation uses it. Against the tabulated enthalpies of 12 reductions of gaseous halides and oxides by H₂, the mean absolute error was 0.46 eV (20% of the mean size) in ωB97M-V, 0.55 (23%) in ωB97M(2) and 0.35 (15%) in CCSD(T). So ωB97M-V missed our pass mark (0.5 eV and 15%). On the 26 reactions by which the slabs' methods were checked, the mean absolute error was 0.72 eV (21% of the mean size) in ωB97M-V, 0.85 (25%) in ωB97M(2) and 0.32 (9.4%) in CCSD(T). On the 3 that burn ligands, the mean absolute error was 1.68 eV (2.7% of the mean size) in ωB97M-V, 1.68 (2.7%) in ωB97M(2) and 0.32 (2.1%) in CCSD(T) (on the 1 that gave a value). No scored case had Rh or Ir. The double hybrid ωB97M(2) can break down on Ni and Co complexes: it gives 4.0 eV for Ni(CO)4 → Ni + 4 CO, over twice CCSD(T)'s 1.9. No scored case had Co.", "enthalpy_at_25_°C_eV": {"CCSD(T)": 11.56, "ωB97M-V": 12.16, "ωB97M(2)": 12.39}}}, "doses": [{"dose": "Ni(Me-amd)2", "sum": "Ni(Me-amd)2(g) → Ni(s) + 4 HCN(g) + 7 H2(g) + 2 C2*", "steps": [{"step": "Ni(Me-amd)2(g) → Ni(Me-amd)2*", "rev-vdW-DF2": [-3.37, 0.0, 3.7, 3.7, 3.7], "r²SCAN+rVV10": [-3.81, 0.0, 3.7, 3.7, 3.7], "optB88-vdW": [-3.37, 0.0, 3.7, 3.7, 3.7], "RPBE": [0.29, 0.29, -11.0, -10.4, -9.9]}, {"step": "Ni(Me-amd)2* → Ni(CH3NC(CH3)NCH2)(Me-amd)* + H*", "rev-vdW-DF2": [-0.22, 0.6, 8.1, 9.0, 9.6], "r²SCAN+rVV10": [-0.15, 0.65, 7.5, 8.5, 9.2], "optB88-vdW": [-0.14, 0.7, 7.0, 8.1, 8.9], "RPBE": [-0.05, 0.75, 6.5, 7.7, 8.5], "bonds_at_the_saddle": "C–H 1.52 Å", "log10_prefactor": 14.3}, {"step": "Ni(CH3NC(CH3)NCH2)(Me-amd)* → Ni(Me-amd)* + CH3NC(CH3)NCH2*", "note": "Its top is the highest of several saddles.", "rev-vdW-DF2": [0.31, 0.99, 4.6, 6.4, 7.7], "r²SCAN+rVV10": [0.08, 0.76, 7.0, 8.5, 9.5], "optB88-vdW": [0.18, 0.97, 4.9, 6.7, 7.9], "RPBE": [-0.65, 0.55, 9.3, 10.3, 11.1], "bonds_at_the_saddle": "Ni–N 2.63 Å", "log10_prefactor": 15.2}, {"step": "Ni(Me-amd)* → Ni* + Me-amd*", "rev-vdW-DF2": [0.19, 0.41, 8.8, 9.5, 10.0], "r²SCAN+rVV10": [0.18, 0.51, 7.7, 8.6, 9.3], "optB88-vdW": [0.21, 0.4, 8.9, 9.6, 10.1], "RPBE": [0.19, 0.33, 9.6, 10.2, 10.6], "bonds_at_the_saddle": "Ni–N 3.47 Å", "log10_prefactor": 13.1}, {"step": "Me-amd* → CH3NC(CH3)NCH2* + H*", "rev-vdW-DF2": [-0.19, 0.55, 8.7, 9.5, 10.1], "r²SCAN+rVV10": [-0.1, 0.64, 7.8, 8.7, 9.4], "optB88-vdW": [-0.12, 0.65, 7.6, 8.6, 9.3], "RPBE": [-0.04, 0.69, 7.3, 8.3, 9.1], "bonds_at_the_saddle": "C–H 1.52 Å", "log10_prefactor": 14.4}, {"step": "CH3NC(CH3)NCH2* → CH3NC(CH3)NCH* + H*", "times": "2", "rev-vdW-DF2": [-0.09, 0.57, 8.6, 9.4, 10.0], "r²SCAN+rVV10": [-0.03, 0.6, 8.2, 9.1, 9.8], "optB88-vdW": [0.01, 0.68, 7.4, 8.5, 9.2], "RPBE": [0.04, 0.68, 7.4, 8.5, 9.2], "bonds_at_the_saddle": "C–H 1.62 Å", "log10_prefactor": 14.4}, {"step": "CH3NC(CH3)NCH* → CH3NC(CH3)NC* + H*", "times": "2", "rev-vdW-DF2": [-0.38, 0.49, 9.2, 9.9, 10.4], "r²SCAN+rVV10": [-0.22, 0.64, 7.6, 8.6, 9.3], "optB88-vdW": [-0.38, 0.5, 9.0, 9.8, 10.3], "RPBE": [-0.53, 0.31, 11.1, 11.5, 11.7], "bonds_at_the_saddle": "C–H 1.45 Å", "log10_prefactor": 14.2}, {"step": "CH3NC(CH3)NC* → CH2NC(CH3)NC* + H*", "times": "2", "rev-vdW-DF2": [0.06, 0.78, 5.8, 6.9, 7.8], "r²SCAN+rVV10": [0.16, 0.83, 5.2, 6.5, 7.4], "optB88-vdW": [0.13, 0.89, 4.6, 6.0, 6.9], "RPBE": [0.33, 1.03, 3.2, 4.8, 5.9], "bonds_at_the_saddle": "C–H 1.54 Å", "log10_prefactor": 13.8}, {"step": "CH2NC(CH3)NC* → CHNC(CH3)NC* + H*", "times": "2", "rev-vdW-DF2": [-0.18, 0.5, 9.0, 9.7, 10.2], "r²SCAN+rVV10": [-0.24, 0.44, 9.7, 10.3, 10.7], "optB88-vdW": [-0.07, 0.62, 7.7, 8.7, 9.4], "RPBE": [-0.06, 0.67, 7.2, 8.3, 9.0], "bonds_at_the_saddle": "C–H 1.64 Å", "log10_prefactor": 14.1}, {"step": "CHNC(CH3)NC* → CNC(CH3)NC* + H*", "times": "2", "rev-vdW-DF2": [-0.72, 0.18, 13.0, 13.1, 13.1], "r²SCAN+rVV10": [-0.7, 0.17, 13.0, 13.1, 13.1], "optB88-vdW": [-0.7, 0.22, 12.5, 12.8, 12.9], "RPBE": [-0.85, 0.03, 13.0, 13.1, 13.1], "bonds_at_the_saddle": "C–H 1.44 Å", "log10_prefactor": 14.6}, {"step": "CNC(CH3)NC* → CNC(CH2)NC* + H*", "times": "2", "rev-vdW-DF2": [0.64, 1.73, -4.0, -1.2, 0.9], "r²SCAN+rVV10": [0.63, 1.79, -4.7, -1.7, 0.4], "optB88-vdW": [0.65, 1.74, -4.2, -1.3, 0.8], "RPBE": [0.76, 2.08, -7.8, -4.3, -1.8], "bonds_at_the_saddle": "C–H 1.83 Å", "log10_prefactor": 14.0}, {"step": "CNC(CH2)NC* → CH2CNC* + CN*", "times": "2", "rev-vdW-DF2": [0.76, 1.44, -1.5, 1.1, 2.8], "r²SCAN+rVV10": [0.4, 1.38, -0.8, 1.6, 3.3], "optB88-vdW": [0.84, 1.5, -2.1, 0.6, 2.4], "RPBE": [1.3, 1.95, -6.9, -3.4, -0.9], "bonds_at_the_saddle": "C–N 1.92 Å", "log10_prefactor": 13.8}, {"step": "CH2CNC* → CH2C* + CN*", "times": "2", "rev-vdW-DF2": [-0.59, 0.42, 9.3, 10.0, 10.6], "r²SCAN+rVV10": [-0.79, 0.41, 9.4, 10.2, 10.7], "optB88-vdW": [-0.61, 0.4, 9.5, 10.2, 10.7], "RPBE": [-0.59, 0.4, 9.5, 10.3, 10.8], "bonds_at_the_saddle": "N–C 1.84 Å", "log10_prefactor": 13.7}, {"step": "CH2C* → CHC* + H*", "times": "2", "rev-vdW-DF2": [-0.03, 0.84, 5.4, 6.7, 7.6], "r²SCAN+rVV10": [-0.11, 0.75, 6.3, 7.5, 8.3], "optB88-vdW": [0.08, 0.96, 4.1, 5.6, 6.7], "RPBE": [0.16, 1.01, 3.6, 5.2, 6.4], "bonds_at_the_saddle": "C–H 1.34 Å", "log10_prefactor": 14.1}, {"step": "CHC* → C2* + H*", "times": "2", "rev-vdW-DF2": [0.51, 1.3, 1.0, 3.1, 4.7], "r²SCAN+rVV10": [0.42, 1.28, 1.2, 3.3, 4.8], "optB88-vdW": [0.53, 1.35, 0.4, 2.6, 4.2], "RPBE": [0.57, 1.35, 0.4, 2.7, 4.3], "bonds_at_the_saddle": "C–H 1.46 Å", "log10_prefactor": 14.5}, {"step": "CN* + H* → HCN*", "times": "4", "rev-vdW-DF2": [-0.07, 1.0, 3.3, 5.2, 6.5], "r²SCAN+rVV10": [0.06, 1.1, 2.3, 4.3, 5.7], "optB88-vdW": [-0.07, 1.02, 3.1, 5.0, 6.3], "RPBE": [-0.09, 1.0, 3.3, 5.2, 6.5], "bonds_at_the_saddle": "C–H 1.66 Å", "log10_prefactor": 13.9}, {"step": "HCN* → HCN(g)", "times": "4", "rev-vdW-DF2": [1.7, 1.7, -0.9, 2.2, 4.3], "r²SCAN+rVV10": [1.92, 1.92, -3.2, 0.3, 2.7], "optB88-vdW": [1.55, 1.55, 0.7, 3.5, 5.4], "RPBE": [0.83, 0.83, 8.3, 9.8, 10.8], "log10_prefactor": 17.1}, {"step": "2 H* → H2*, with no saddle by assumption", "times": "7", "note": "Many starts of H2* fell apart as they relaxed on the learned potential PET-MAD, so the simulation lets it split and rejoin with no saddle, beside any path that has one. DFT didn't test that.", "reaction_energy_eV": {"rev-vdW-DF2": 0.82, "r²SCAN+rVV10": 0.85, "optB88-vdW": 0.79, "RPBE": 0.76}}, {"step": "H2* → H2(g)", "times": "7", "rev-vdW-DF2": [0.26, 0.26, 11.8, 12.2, 12.4], "r²SCAN+rVV10": [0.35, 0.35, 10.9, 11.4, 11.7], "optB88-vdW": [0.2, 0.2, 12.5, 12.7, 12.9], "RPBE": [0.0, 0.0, 13.0, 13.1, 13.1], "log10_prefactor": 14.4}, {"step": "Ni* → Ni(s)", "reaction_energy_eV": {"rev-vdW-DF2": -1.17, "r²SCAN+rVV10": -1.26, "optB88-vdW": -1.11, "RPBE": -1.05}}]}, {"dose": "NH3", "sum": "4 NH3(g) + 2 C2* → 4 HCN(g) + 4 H2(g)", "steps": [{"step": "NH3(g) → NH3*", "times": "4", "rev-vdW-DF2": [-0.98, 0.0, 5.3, 5.2, 5.2], "r²SCAN+rVV10": [-1.05, 0.0, 5.3, 5.2, 5.2], "optB88-vdW": [-0.99, 0.0, 5.3, 5.2, 5.2], "RPBE": [-0.47, 0.0, 5.3, 5.2, 5.2]}, {"step": "NH3* + N* → NH2* + NH*", "times": "4", "rev-vdW-DF2": [-0.27, 0.93, 3.7, 5.1, 6.2], "r²SCAN+rVV10": [-0.42, 0.9, 4.0, 5.3, 6.3], "optB88-vdW": [-0.25, 0.94, 3.6, 5.1, 6.1], "RPBE": [-0.13, 0.98, 3.1, 4.7, 5.7], "bonds_at_the_saddle": "N–H 1.16 Å, N–H 1.55 Å", "log10_prefactor": 13.3}, {"step": "NH2* → NH* + H*", "times": "4", "rev-vdW-DF2": [-0.38, 0.74, 7.2, 8.2, 9.0], "r²SCAN+rVV10": [-0.31, 0.8, 6.5, 7.7, 8.5], "optB88-vdW": [-0.32, 0.82, 6.3, 7.5, 8.3], "RPBE": [-0.23, 0.87, 5.7, 7.0, 8.0], "bonds_at_the_saddle": "N–H 1.36 Å", "log10_prefactor": 14.7}, {"step": "NH* → H* + N*", "times": "8", "rev-vdW-DF2": [0.29, 1.37, 0.8, 3.1, 4.7], "r²SCAN+rVV10": [0.36, 1.47, -0.3, 2.2, 3.9], "optB88-vdW": [0.32, 1.43, 0.2, 2.6, 4.3], "RPBE": [0.35, 1.4, 0.5, 2.8, 4.4], "bonds_at_the_saddle": "N–H 1.39 Å", "log10_prefactor": 15.1}, {"step": "C2* + H* → CHC*", "times": "2", "rev-vdW-DF2": [-0.51, 0.79, 5.5, 6.9, 7.9], "r²SCAN+rVV10": [-0.42, 0.86, 4.7, 6.3, 7.4], "optB88-vdW": [-0.53, 0.82, 5.1, 6.6, 7.6], "RPBE": [-0.57, 0.78, 5.6, 7.0, 7.9], "bonds_at_the_saddle": "C–H 1.46 Å", "log10_prefactor": 13.8}, {"step": "CHC* + H* → C2H2*", "times": "2", "rev-vdW-DF2": [-0.31, 0.82, 5.1, 6.6, 7.7], "r²SCAN+rVV10": [-0.29, 0.84, 4.9, 6.5, 7.6], "optB88-vdW": [-0.34, 0.83, 4.9, 6.5, 7.6], "RPBE": [-0.39, 0.85, 4.8, 6.3, 7.5], "bonds_at_the_saddle": "C–H 1.77 Å", "log10_prefactor": 13.8}, {"step": "C2H2* → 2 CH*", "times": "2", "rev-vdW-DF2": [0.32, 1.07, 2.0, 4.0, 5.3], "r²SCAN+rVV10": [0.52, 1.18, 0.8, 2.9, 4.4], "optB88-vdW": [0.28, 1.07, 2.0, 4.0, 5.3], "RPBE": [0.31, 1.09, 1.8, 3.8, 5.2], "bonds_at_the_saddle": "C–C 1.90 Å", "log10_prefactor": 13.3}, {"step": "CH* + N* → HCN*", "times": "4", "rev-vdW-DF2": [-0.06, 1.17, 0.8, 3.0, 4.5], "r²SCAN+rVV10": [-0.3, 1.12, 1.3, 3.4, 4.9], "optB88-vdW": [-0.04, 1.19, 0.6, 2.8, 4.4], "RPBE": [-0.07, 1.19, 0.6, 2.9, 4.4], "bonds_at_the_saddle": "C–N 1.84 Å", "log10_prefactor": 13.3}, {"step": "HCN* → HCN(g)", "times": "4", "values": "as above"}, {"step": "2 H* → H2*, with no saddle by assumption", "times": "4", "values": "as above"}, {"step": "H2* → H2(g)", "times": "4", "values": "as above"}]}]}, "competing_reactions": {"fastest_steps_of_each_reactant_and_ligand": {"Ni(Me-amd)2*": [{"step": "Ni(Me-amd)2* → Ni(CH3NC(CH3)NCH2)(Me-amd)* + H*", "values": "as above"}, {"step": "Ni(Me-amd)2* → Ni(Me-amd)* + Me-amd*", "rev-vdW-DF2": [0.27, 0.94, 5.5, 7.3, 8.5], "r²SCAN+rVV10": [0.03, 0.78, 7.2, 8.7, 9.7], "optB88-vdW": [0.16, 0.85, 6.5, 8.1, 9.2], "RPBE": [-0.67, 0.32, 12.1, 12.7, 13.1], "bonds_at_the_saddle": "Ni–N 2.97 Å", "log10_prefactor": 15.6}, {"step": "Ni(Me-amd)2* + H* → Ni(Me-amd)* + HMe-amd*", "note": "Its top is the highest of several saddles.", "rev-vdW-DF2": [0.55, 1.54, -0.5, 2.4, 4.4], "r²SCAN+rVV10": [0.49, 1.59, -1.0, 2.0, 4.0], "optB88-vdW": [0.45, 1.5, -0.1, 2.7, 4.7], "RPBE": [-0.2, 1.07, 4.5, 6.5, 7.9], "bonds_at_the_saddle": "Ni–N 1.96 Å, N–H 1.43 Å", "log10_prefactor": 15.9}, {"step": "Ni(Me-amd)2* → Ni(Me-amd)2(g)", "rev-vdW-DF2": [3.37, 3.37, -11.2, -5.0, -0.6], "r²SCAN+rVV10": [3.81, 3.81, -15.9, -8.9, -4.0], "optB88-vdW": [3.37, 3.37, -11.2, -5.0, -0.7], "RPBE": [-0.29, 0.0, 13.0, 13.1, 13.1], "log10_prefactor": 24.6}], "NH3*": [{"step": "NH3* → NH3(g)", "rev-vdW-DF2": [0.98, 0.98, 5.8, 7.3, 8.4], "r²SCAN+rVV10": [1.05, 1.05, 5.0, 6.7, 7.9], "optB88-vdW": [0.99, 0.99, 5.7, 7.3, 8.4], "RPBE": [0.47, 0.47, 11.1, 11.8, 12.2], "log10_prefactor": 15.9}, {"step": "NH3* + N* → NH2* + NH*", "values": "as above"}, {"step": "Me-amd* + NH3* → HMe-amd* + NH2*", "rev-vdW-DF2": [0.3, 0.81, 3.6, 4.8, 5.6], "r²SCAN+rVV10": [0.4, 0.98, 1.8, 3.3, 4.3], "optB88-vdW": [0.36, 0.85, 3.2, 4.4, 5.3], "RPBE": [0.68, 1.19, -0.5, 1.4, 2.7], "bonds_at_the_saddle": "N–H 1.45 Å, N–H 1.19 Å", "log10_prefactor": 11.9}, {"step": "NH3* → NH2* + H*", "rev-vdW-DF2": [0.02, 1.26, 0.5, 2.5, 4.0], "r²SCAN+rVV10": [-0.06, 1.28, 0.3, 2.4, 3.9], "optB88-vdW": [0.07, 1.32, -0.2, 2.0, 3.5], "RPBE": [0.22, 1.45, -1.5, 0.9, 2.6], "bonds_at_the_saddle": "N–H 1.50 Å", "log10_prefactor": 13.6}], "H2*": [{"step": "H2* → 2 H*", "rev-vdW-DF2": [-0.82, 0.07, 13.0, 13.1, 13.1], "r²SCAN+rVV10": [-0.85, 0.07, 13.0, 13.1, 13.1], "optB88-vdW": [-0.79, 0.1, 12.8, 12.9, 12.9], "RPBE": [-0.76, 0.09, 12.9, 13.0, 13.0], "bonds_at_the_saddle": "H–H 1.13 Å", "log10_prefactor": 13.7}, {"step": "H2* → H2(g)", "values": "as above"}], "Me-amd*": [{"step": "Me-amd* → CH3NC(CH3)NCH2* + H*", "values": "as above"}, {"step": "Me-amd* + NH3* → HMe-amd* + NH2*", "values": "as above"}]}, "the_precursor_alone": {"about": "One dose and purge of the precursor on the clean face at 400 °C, in rev-vdW-DF2's simulation.", "gases_given_off_less_taken_up_per_nm2": {"H2(g)": 17, "HCN(g)": 9.5, "Ni(Me-amd)2(g)": -2.4, "C2H2(g)": 0.02}, "left_on_each_nm2": {"C2*": 4.7, "C*": 0.093}, "one_of_its_routes": "Ni(Me-amd)2(g) → Ni(s) + 4 HCN(g) + 7 H2(g) + 2 C2*", "steps": [{"step": "Ni(Me-amd)2(g) → Ni(Me-amd)2*", "values": "as above"}, {"step": "Ni(Me-amd)2* → Ni(CH3NC(CH3)NCH2)(Me-amd)* + H*", "values": "as above"}, {"step": "Ni(CH3NC(CH3)NCH2)(Me-amd)* → Ni(Me-amd)* + CH3NC(CH3)NCH2*", "values": "as above"}, {"step": "Ni(Me-amd)* → Ni* + Me-amd*", "values": "as above"}, {"step": "Me-amd* → CH3NC(CH3)NCH2* + H*", "values": "as above"}, {"step": "CH3NC(CH3)NCH2* → CH3NC(CH3)NCH* + H*", "times": "2", "values": "as above"}, {"step": "CH3NC(CH3)NCH* → CH3NC(CH3)NC* + H*", "times": "2", "values": "as above"}, {"step": "CH3NC(CH3)NC* → CH2NC(CH3)NC* + H*", "times": "2", "values": "as above"}, {"step": "CH2NC(CH3)NC* → CHNC(CH3)NC* + H*", "times": "2", "values": "as above"}, {"step": "CHNC(CH3)NC* → CNC(CH3)NC* + H*", "times": "2", "values": "as above"}, {"step": "CNC(CH3)NC* → CNC(CH2)NC* + H*", "times": "2", "values": "as above"}, {"step": "CNC(CH2)NC* → CH2CNC* + CN*", "times": "2", "values": "as above"}, {"step": "CH2CNC* → CH2C* + CN*", "times": "2", "values": "as above"}, {"step": "CH2C* → CHC* + H*", "times": "2", "values": "as above"}, {"step": "CHC* → C2* + H*", "times": "2", "values": "as above"}, {"step": "CN* + H* → HCN*", "times": "4", "values": "as above"}, {"step": "HCN* → HCN(g)", "times": "4", "values": "as above"}, {"step": "2 H* → H2*, with no saddle by assumption", "times": "7", "values": "as above"}, {"step": "H2* → H2(g)", "times": "7", "values": "as above"}, {"step": "Ni* → Ni(s)", "values": "as above"}]}, "by_thermodynamics": {"about": "Each reactant's most favourable overall reaction by itself or with the film, whatever its rate, among the calculated solids and this network's gases, by rev-vdW-DF2's free energy at 300 °C.", "Ni(Me-amd)2": {"reaction": "Ni(Me-amd)2(g) → Ni(s) + 7/2 C(s) + 2 N2(g) + 9/2 CH4(g)", "electronic energy, and free energy at 200, 300 and 400 °C with each gas at 1 bar, in eV": {"rev-vdW-DF2": [-3.62, -7.42, -8.11, -8.79], "r²SCAN+rVV10": [-3.66, -7.45, -8.15, -8.83], "optB88-vdW": [-3.75, -7.54, -8.24, -8.92], "RPBE": [-4.39, -8.19, -8.88, -9.56]}, "agreement": "The functionals agree on the sign at 300 °C, where they differ by up to 0.77 eV, or 9% of its mean size."}, "NH3": {"reaction": "NH3(g) → 3/2 H2(g) + 1/2 N2(g)", "electronic energy, and free energy at 200, 300 and 400 °C with each gas at 1 bar, in eV": {"rev-vdW-DF2": [0.84, -0.01, -0.12, -0.24], "r²SCAN+rVV10": [0.99, 0.14, 0.03, -0.09], "optB88-vdW": [0.77, -0.08, -0.19, -0.31], "RPBE": [0.8, -0.05, -0.16, -0.28]}, "agreement": "The functionals disagree on the sign at 300 °C, where they differ by up to 0.22 eV, or 176% of its mean size."}, "H2": "none"}, "decomposition_in_the_gas": {"method": "Single points in Gaussian bases in our DFT code, on PBE0-D3(BJ) structures, for the single steps that a search with the learned potential OrbMol-v2 found likeliest. Saddles have transition-state theory's rates, and bonds that break without one a ceiling, from rejoining at every collision. The rates are for 10 Pa of the vapour in 100 Pa of N2, and are forward ones alone, so less is lost where the products rejoin. Surfaces, chains and routes of several steps aren't counted, and can be far faster. Against 5 measured rates of silanes' and aluminium alkyls' eliminations at high pressure, the rates were off by a mean factor of 18.1 in ωB97M-V, 19.8 in PBE0-D3(BJ) and 86.0 in r²SCAN-D4. As free-energy barriers, in ωB97M-V, 8 differences between them of over 0.2 eV (0.68 on average) were 29% off, and 100% had the right sign. So ωB97M-V missed our pass mark (tenfold, with differences under 50% off and 85% right in sign). No transition metal's rate was checked, nor the slowing at low pressure. These rates aren't in the simulation.", "Ni(Me-amd)2": {"fastest_at_400_°C": "Ni(Me-amd)2 → NiH(Me-amd) + CH3NC(CH3)NCH2", "doubts": ["Some of these results are doubtful; see the notes after them."], "log10 of a ceiling on the calculated channels' forward rate per second at 200, 300 and 400 °C": {"ωB97M-V": [-7.4, -2.3, 1.3], "PBE0-D3(BJ)": [-8.8, -3.4, 0.4], "r²SCAN-D4": [-7.5, -3.5, -0.3], "ωB97M(2)": [-10.5, -4.7, -1.8], "CCSD(T)": [-9.3, -5.1, -1.8]}, "notes_on_the_results": {"doubts": ["The fastest channel, Ni(Me-amd)2 → NiH(Me-amd) + CH3NC(CH3)NCH2, needs a change of spin, so its real rate may be lower by many powers of ten.", "ωB97M-V's energy of Ni(Me-amd)2 → NiH(Me-amd) + CH3NC(CH3)NCH2 is 43 kJ/mol below CCSD(T)'s 326 (both electronic), so the main value is unsure.", "The energy of Ni(Me-amd)2 → NiH(Me-amd) + CH3NC(CH3)NCH2 by ωB97M(2) lies 43 kJ/mol outside the other functionals' 283 to 305 (all electronic). Either side may be wrong."]}}, "NH3": {"fastest_at_400_°C": "NH3 → NH2 + H", "log10 of a ceiling on the calculated channels' forward rate per second at 200, 300 and 400 °C": {"ωB97M-V": [-38.2, -29.6, -23.6], "PBE0-D3(BJ)": [-36.8, -28.6, -22.7], "r²SCAN-D4": [-36.3, -28.1, -22.3], "ωB97M(2)": [-38.4, -29.8, -23.8], "CCSD(T)": [-37.9, -29.4, -23.5]}}, "H2": {"fastest_at_400_°C": "H2 → 2 H", "log10 of a ceiling on the calculated channels' forward rate per second at 200, 300 and 400 °C": {"ωB97M-V": [-39.8, -31.6, -25.8], "PBE0-D3(BJ)": [-38.0, -30.1, -24.5], "r²SCAN-D4": [-39.4, -31.3, -25.6], "ωB97M(2)": [-39.8, -31.6, -25.8], "CCSD(T)": [-40.2, -31.9, -26.1]}}}}, "simulated_growth": {"about": "Simulated every 25 °C. Growth is the metal's atoms a nm² in the last cycle, and counts from 0.15. It's unlimited, as in chemical vapour deposition, if it's over 30 or if a dose of the precursor by itself still deposits over a quarter as much after 200 to 1,900 s of it, on the shared steps, which lack any traps or routes that this cycle's add. That deposit may then still be changing, by tenfold or more. What one reactant deposits otherwise is named at about that share, and etching is a net loss of the metal. Such rates assume an endless supply of gas. Self-limited growth needn't be saturated, since the cycle may clear the residues that stop a reactant by itself. A window is where growth is self-limited, the metal's share of the deposit is within 9 at.% of the film's, the precursor doesn't go on depositing with its residues, and no foreign solid is named. One is named only if it's favoured at the end of every dose (in unlimited growth, of the precursor's), among the elements and the incomplete set of compounds, nearly all binary, that were calculated. The face also has to hold over one atom a nm² of each of its foreign elements, even if only in whole ligands, so a solid may be favoured within a window too. Of several, the one that gains most for each of its atoms is named, though another may be more stable. All four functionals put every checked deposition from a halide, a carbonyl or RuO4 too far uphill, by about half of its enthalpy's mean size, so a lack of growth, or etching, may be false even where they agree.", "doubt": "The precursor's carbon has no sink in the model's main runs, so any that stays shuts the face, and limits the growth by assumption. A lack of deposition by the precursor alone, or a window's upper end, is therefore no sign that it's stable. In the other limit, if its carbon can also become graphite with no barrier, which may be too easy, the precursor alone first goes on depositing at 300 °C in rev-vdW-DF2. Only bare C atoms and chains become graphite, so any other fragments can jam the face, and delay that by over 100 K.", "rev-vdW-DF2": {"outcomes": {"50 to 250 °C": "no growth of Ni", "275 to 650 °C": "self-limited growth"}, "°C": [100, 150, 200, 250, 300, 350, 400], "Ni in a cycle": [0, 0, 0, 0.038, 1.2, 1.9, 2.4], "Ni from the precursor alone, with no sink for its carbon": [0, 0, 0, 0, 0, 0, 0], "Ni from the precursor alone, if its residues can form solids, and its carbon graphite, with no barrier": [0, 0, 0, 0.014, 0.46, 2.5, 13], "C left in broken ligands by its first dose": [12, 12, 12, 12, 11, 7.5, 9.5], "at_250_°C_where_the_cycles_give_no_growth": {"left_on_each_nm2": {"N*": 3.5, "CNC(CH3)NC*": 2.9, "CN*": 0.077}, "most_limiting_step": "CNC(CH3)NC* → CNC(CH2)NC* + H*, in the dose and purge of Ni(Me-amd)2. Its barrier on the bare face is 1.73 eV. Made ten times faster both ways, it raises the growth a few cycles later from 0.038 to 0.12, the most of 35 tried that pile up no residue. Over the last 20 of 200 more cycles the mean growth is 0.12 with that haste, and 0.038 without."}}, "r²SCAN+rVV10": {"outcomes": {"50 to 275 °C": "no growth of Ni", "300 to 650 °C": "self-limited growth"}, "°C": [100, 150, 200, 250, 300, 350, 400], "Ni in a cycle": [0, 0, 0, 0.0086, 0.57, 1.7, 2.3], "Ni from the precursor alone, with no sink for its carbon": [0, 0, 0, 0, 0, 0, 0], "Ni from the precursor alone, if its residues can form solids, and its carbon graphite, with no barrier": [0, 0, 0, 0.0083, 0.18, 1.8, 8.4], "C left in broken ligands by its first dose": [15, 15, 15, 14, 12, 9.0, 9.4], "at_275_°C_where_the_cycles_give_no_growth": {"left_on_each_nm2": {"CNC(CH3)NC*": 3.3, "N*": 0.13}, "most_limiting_step": "CNC(CH3)NC* → CNC(CH2)NC* + H*, in the dose and purge of NH3. Its barrier on the bare face is 1.79 eV. Made ten times faster both ways, it raises the growth a few cycles later from 0.093 to 0.5, the most of 36 tried that pile up no residue. Over the last 20 of 200 more cycles the mean growth is 0.5 with that haste, and 0.093 without."}}, "optB88-vdW": {"outcomes": {"50 to 200 °C": "no growth of Ni", "225 °C": "no growth of Ni, with solid C favoured", "250 °C": "no growth of Ni", "275 to 650 °C": "self-limited growth"}, "°C": [100, 150, 200, 250, 300, 350, 400], "Ni in a cycle": [0, 0, 0, 0, 0.97, 1.7, 2.5], "Ni from the precursor alone, with no sink for its carbon": [0, 0, 0, 0, 0.017, 0, 0], "Ni from the precursor alone, if its residues can form solids, and its carbon graphite, with no barrier": [0, 0, 0, 0.0057, 0.35, 2.0, 8.5], "C left in broken ligands by its first dose": [12, 12, 12, 12, 11, 7.1, 9.4], "at_250_°C_where_the_cycles_give_no_growth": {"left_on_each_nm2": {"N*": 3.5, "CNC(CH3)NC*": 3.0}, "most_limiting_step": "CNC(CH2)NC* → CH2CNC* + CN*, in the dose and purge of NH3. Its barrier on the bare face is 1.50 eV. Made ten times faster both ways, it raises the growth a few cycles later from 0.0027 to 0.075, the most of 38 tried that pile up no residue. Over the last 20 of 200 more cycles the mean growth is 0.075 with that haste, and 0.0027 without."}}, "RPBE": {"outcomes": {"50 to 650 °C": "no growth of Ni"}, "°C": [100, 150, 200, 250, 300, 350, 400], "Ni in a cycle": [0, 0, 0, 0, 0, 0, 0], "Ni from the precursor alone, with no sink for its carbon": [0, 0, 0, 0, 0, 0, 0], "Ni from the precursor alone, if its residues can form solids, and its carbon graphite, with no barrier": [0, 0, 0, 0, 0, 0, 0], "C left in broken ligands by its first dose": [0, 0, 0, 0, 0, 0, 0], "at_400_°C_where_the_cycles_give_no_growth": {"left_on_each_nm2": {"N*": 0.092}}}, "rev-vdW-DF2, if every adsorbate crowds every other": {"50 to 175 °C": "no growth of Ni", "200 to 275 °C": "no growth of Ni, with solid C favoured", "300 to 650 °C": "self-limited growth"}}, "one_simulated_cycle": {"about": "Cycle 3 of rev-vdW-DF2's simulation at 350 °C, on each nm². Only the largest amounts are given.", "doses": [{"dose": "Ni(Me-amd)2", "gases_given_off_less_taken_up": {"H2(g)": 13, "HCN(g)": 7.8, "Ni(Me-amd)2(g)": -1.9}, "left_after_its_purge": {"C2*": 3.3, "CHC*": 0.16, "CN*": 0.12, "C*": 0.11}}, {"dose": "NH3", "gases_given_off_less_taken_up": {"H2(g)": 160, "NH3(g)": -110, "N2(g)": 48, "HCN(g)": 7.2}, "left_after_its_purge": {"N*": 4.5}}, {"dose": "H2", "gases_given_off_less_taken_up": {"H2(g)": -6.0, "NH3(g)": 4.0, "HCN(g)": 0.04}, "left_after_its_purge": {"N*": 0.49}}]}, "simulated_window_up_to_400_°C": {"rev-vdW-DF2": "275 to 400 °C", "r²SCAN+rVV10": "300 to 400 °C", "optB88-vdW": "275 to 400 °C", "RPBE": "none", "agreement": "The functionals disagree on whether there is one.", "rev-vdW-DF2, if every adsorbate crowds every other": "300 to 400 °C", "what the precursor's own deposition leaves of each window if its carbon can also become graphite with no barrier": {"rev-vdW-DF2": "275 °C", "r²SCAN+rVV10": "none", "optB88-vdW": "275 °C"}, "caveat": "Within rev-vdW-DF2's window, a long dose of the precursor by itself favours solid C. It might go on decomposing on that solid, which the model can't show, so a real window may end far lower.", "solids_within_a_cycle": "At 350 °C rev-vdW-DF2 favours solid C after Ni(Me-amd)2, by 0.99 eV an atom; and Ni3N (which is unstable to its elements at 300 °C, and so stands for an impure film) after NH3, by 0.05 eV an atom. The model keeps such atoms on top, for another dose to remove, so a real film may be less pure, or that solid."}}